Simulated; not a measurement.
{"formula": "YMnSn2", "space_group": "Pbam", "property": "Bader charges", "method": {"name": "r²SCAN, with Bader's analysis of the density", "program": "our DFT code", "known_error": "In our tests on over 100 crystals, our DFT code's and VASP's mean charges of an element differed by 0.01 e in the median, and by about 0.3 e at most, in perchlorates, where our DFT code's match a calculation with all the electrons."}, "notes": ["Sites are numbered by element in the order of the structure's list, and are given only where an element's atoms differ by 0.05 e or more.", "A Bader charge is not an oxidation state: in a salt it's usually smaller, and in an alloy it also counts how the atoms share the space.", "Our own script averages the atoms' charges, and gives any maximum of the density on a bond between two like atoms of a non-metal or metalloid to those atoms.", "Electrons between the atoms, as in an electride, count as an atom's unless the density has a maximum there.", "The values leave out spin–orbit coupling.", "The remaining notes are on the crystal's structure and ground state.", "r²SCAN can give a metal moments that are too large, or that the real one lacks, and can choose the wrong order."], "structure": {"cell": {"a": 10.669, "b": 11.708, "c": 8.902}, "sites": [["Y", "4g", 0.1651, 0.1797, 0], ["Y", "8i", 0.1709, 0.4517, 0.2478], ["Mn", "4e", 0, 0, 0.2441], ["Mn", "8i", 0.0836, 0.753, 0.2487], ["Sn", "4g", 0.0403, 0.6188, 0], ["Sn", "4g", 0.1305, 0.8985, 0], ["Sn", "4h", 0.0354, 0.6205, 0.5], ["Sn", "4h", 0.1216, 0.9032, 0.5], ["Sn", "8i", 0.1687, 0.1804, 0.3402]], "relaxed_in": "r²SCAN", "starting_structure": "a calculated one from the Materials Project"}, "values": {"mean_charges_e": {"Y": 1.56, "Mn": 0.37, "Sn": -0.97}, "charges_of_unlike_sites_e": {"Sn1": -1.37, "Sn2": -1.35, "Sn3": -0.84, "Sn4": -0.64, "Sn5": -0.8}, "mean_basin_volumes_Å3": {"Y": 17.1, "Mn": 15.5, "Sn": 30.0}}, "ground_state": {"method": "r²SCAN", "program": "our DFT code", "energy_above_hull_meV_per_atom": 0, "magnetic_order": "ferromagnetic"}, "run_times": {"this_property": ["Our DFT code, r²SCAN single point with Bader charges (48 atoms, 128 k-points, spin-polarised): 17 min on 16 vCPUs (Intel Xeon)."]}}